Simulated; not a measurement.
{"formula": "Na3Y2USe6", "space_group": "C2/m", "property": "effective masses", "method": {"name": "r²SCAN+rVV10 without spin–orbit coupling or phonons, as the bare bands' conductivity masses, averaged over each edge's carriers at 300 K", "program": "The DFT code and BoltzTraP2 26.3.1", "known_error": "We have no test on magnets or on bands as narrow as its holes', whose masses depend strongly on the functional, and whose real carriers often hop as small polarons."}, "notes": ["A carrier's mass is the harmonic mean over directions.", "The distance to the next band is the least at one k-point, among the states within 0.1 eV of the edge.", "A density-of-states mass is that of one band with both spins which would hold as many carriers.", "The moments are held in their order, which a real crystal may have lost at 300 K. Another order, even of nearly the same energy, can halve or double a heavy mass.", "Values are capped at 50 mₑ. A heavier mass is only rough, and the interpolation's noise can make it far too light.", "In reality an actinide's 5f bands are much changed by spin–orbit coupling and by correlation, which are left out, so the figures for any edge that is made of them are only a rough guide.", "Coordinates of k are in the reciprocal axes of the conventional cell.", "The remaining notes are on the crystal's structure and ground state.", "A partly filled 5f shell has several states in r²SCAN, and a calculation can end in one that is up to 0.1 eV per atom above the lowest, with another gap and another ranking of the magnetic orders.", "The ground state's moments on uranium are the spins alone, without the orbital moments that spin–orbit coupling brings. The real moments on uranium, and their order, may be quite different, or they may vanish.", "r²SCAN puts the filled 5f levels of uranium too high and the empty ones too low, so the real gap may be much wider than r²SCAN's.", "The ground state's two gaps alone don't show whether spin–orbit coupling has inverted the bands.", "With spin–orbit coupling a gap in r²SCAN+rVV10 is usually too narrow, unless the bands are inverted, so it needn't be nearer the real one than the gap without.", "r²SCAN+rVV10 can choose the wrong magnetic order, or give one to a crystal that really has none."], "caution": "Some of these results are doubtful; see the notes after them.", "values": {"electron_mass_mₑ": 0.45, "electron_masses_by_direction_mₑ": {"along a": 0.38, "along b": 0.39, "normal to the ab plane": 0.64}, "electron_density_of_states_mass_mₑ": 0.73, "effective_density_of_conduction_states_at_300_K_per_cm3": 1.6e+19, "conduction_bottom_at": "zone-boundary point k = (0.5, 0.5, −0.5)", "distance_to_the_next_conduction_band_of_its_spin_eV": 0.41, "distance_to_the_conduction_bottom_of_the_other_spin_eV": 0.18, "hole_mass_mₑ": 16, "hole_masses_by_direction_mₑ": {"along a": 11, "along b": 12, "normal to the ab plane": "over 50"}, "hole_density_of_states_mass_mₑ": 9.3, "effective_density_of_valence_states_at_300_K_per_cm3": 7.1e+20, "valence_top_at": "near k = (0.67, 0.02, −0.18)", "distance_to_the_next_valence_band_of_its_spin_eV": 0.0, "distance_to_the_valence_top_of_the_other_spin_eV": 2.07}, "structure": {"cell": {"a": 7.201, "b": 12.476, "c": 7.284, "beta": 109.26}, "sites": [["Na", "2a", 0, 0, 0], ["Na", "4g", 0, 0.3343, 0], ["Y", "4h", 0, 0.1668, 0.5], ["U", "2d", 0, 0.5, 0.5], ["Se", "4i", 0.238, 0, 0.7359], ["Se", "8j", 0.2489, 0.3297, 0.7354]], "relaxed_in": "r²SCAN+rVV10", "starting_structure": "a calculated one from the Alexandria database"}, "ground_state": {"method": "r²SCAN+rVV10", "program": "dft", "energy_above_hull_meV_per_atom": 6, "magnetic_order": "ferromagnetic", "kind_of_order_is_decided_in_this_method": false}, "notes_on_the_results": {"notes": ["Spin–orbit coupling, which is left out, takes much of r²SCAN+rVV10's gap, so the real masses may be far from these, and even several times lighter.", "Holes, whose edge lies at a point near k = (0.67, 0.02, −0.18): 10.9 mₑ along a, 11.8 along b and 75 normal to the ab plane, with a harmonic mean of 15.8. Their density-of-states mass, that of one band with both spins which would hold as many carriers as all their valleys do, is 9.29 mₑ. At the edge's own wavevector, the next band of its spin lies 0.04 eV lower. Among the states within 0.1 eV of the edge, that vertical distance falls to zero. The other spin's edge lies about 2.07 eV lower.", "The gap of these bands, 0.24 eV, is well under HSE06's, 1.09, so their edges may be other states than the real ones, or have other shapes.", "The remaining notes are on the crystal's structure and ground state.", "The magnetic order is undecided, since the lowest states are too close to rank with confidence.", "The gap depends on the order: in r²SCAN+rVV10 and on the same k-points, another state, with opposed spins and no net moment, has a gap that is 0.07 eV wider."]}, "run_times": {"this_property": ["r²SCAN+rVV10 single point with band energies, 7 runs (12 atoms, 120 k-points, spin-polarised): from 61 s (bands at 1 k-point) to 3.3 min (bands at 320 k-points) on 16 vCPUs (Intel Xeon), summing to 14 min.", "BoltzTraP2, band interpolation and Boltzmann transport (12 atoms, 8 bands, 700 irreducible k-points): 28 s on 4 vCPUs (AMD EPYC).", "Together these used 3.7 vCPU-hours."]}}